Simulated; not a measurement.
{"formula": "TiV4Ga", "space_group": "Cmmm", "property": "plasma frequency and Fermi velocity", "method": {"name": "r²SCAN", "program": "The DFT code and BoltzTraP2 26.3.1", "known_error": "In our tests on 28 metals, its plasma frequencies missed the measured ones by 13% in the median and were mostly too high, most of all in the magnets Fe and FeSn, at 1.7 and 2.6 times the measured."}, "notes": ["BoltzTraP2 interpolated the bands from 385 irreducible k-points. The sums over the Fermi surface are at 300 K, without spin–orbit coupling. The plasma frequency is Drude's, unscreened. All electrons are taken to have one mean free path λ, which isn't calculated. Correlations that make electrons heavier are left out.", "These are the figures of the magnetic order that is given, and can change much with that order.", "The remaining notes are on the crystal's structure and ground state.", "r²SCAN can give a metal moments that are too large, or that the real one lacks, and can choose the wrong order."], "values": {"plasma_frequency_eV": 2.09, "rms_fermi_velocity_1e5_m_per_s": 1.96, "resistivity_times_mean_free_path_1e-16_ohm_m2": 22.8, "lowest_plasma_frequency_eV": 1.91, "highest_plasma_frequency_eV": 2.28, "resistivity_times_mean_free_path_along_best_axis_1e-16_ohm_m2": 18.6, "resistivity_times_mean_free_path_along_worst_axis_1e-16_ohm_m2": 27.2}, "structure": {"cell": {"a": 4.419, "b": 9.009, "c": 4.378}, "sites": [["Ti", "2a", 0, 0, 0], ["V", "4i", 0, 0.3199, 0], ["V", "4j", 0, 0.1776, 0.5], ["Ga", "2c", 0.5, 0, 0.5]], "relaxed_in": "r²SCAN", "starting_structure": "a calculated one from the Alexandria database"}, "ground_state": {"method": "r²SCAN", "program": "dft", "energy_above_hull_meV_per_atom": 73, "magnetic_order": "antiferromagnetic"}, "notes_on_the_results": {"notes": ["The plasma frequency is 2.28 eV along c, 2.05 along b and 1.91 along a, with a root mean square of 2.09. On their own k-mesh, these sums have 0.63 states per eV and atom at the Fermi level.", "The resistivity times λ is 18.6 × 10⁻¹⁶ Ω m² along c, 24.2 along b and 27.2 along a, with a harmonic mean of 22.8."]}, "run_times": {"this_property": ["r²SCAN single point with band energies, 3 runs (6 atoms, 1,024 k-points, spin-polarised): from 18 s (bands at 156 k-points) to 30 s (bands at 320 k-points) on 16 vCPUs (AMD EPYC), summing to 74 s.", "BoltzTraP2, band interpolation and Boltzmann transport, 2 runs (6 atoms, 10 bands): 6 s (156 irreducible k-points) and 6 s (385 irreducible k-points) on 4 vCPUs (AMD EPYC).", "Together these used 21 vCPU-minutes."]}}